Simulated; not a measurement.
{"formula": "Sr2Au4Zn3In", "space_group": "P-4m2", "property": "electric field gradients and quadrupole couplings", "method": {"name": "r²SCAN", "program": "dft", "known_error": "These runs use's own PAW data, which differ from the ground state's."}, "notes": ["The gradients are for atoms at rest. Vzz is the tensor's principal value of largest size. A coupling is the size of eQVzz/h, for the isotope's tabulated quadrupole moment Q (Stone, IAEA, INDC(NDS)-0833, 2021). A site's number counts its element's sites in the structure's order.", "Spin–orbit coupling is left out, which can move the gradients at and beside Au and In. In our tests it moved some heavy elements' by next to nothing, and Bi's in Bi₂Se₃ by over half."], "caution": "Some of these results are doubtful; see the notes after them.", "structure": {"cell": {"a": 4.586, "c": 10.545}, "sites": [["Sr", "2g", 0, 0.5, 0.2368], ["Au", "1a", 0, 0, 0], ["Au", "1b", 0.5, 0.5, 0], ["Au", "2g", 0, 0.5, 0.6422], ["Zn", "1c", 0.5, 0.5, 0.5], ["Zn", "2g", 0, 0.5, 0.883], ["In", "1d", 0, 0, 0.5]], "relaxed_in": "r²SCAN", "starting_structure": "a calculated one from the Alexandria database"}, "values": {"sites": {"Sr": {"Vzz_1e21_V_per_m2": 1.46, "asymmetry": 0.12, "isotope": "87Sr", "quadrupole_coupling_size_MHz": 10.8, "highest_NQR_line_MHz": 1.79}, "Au1": {"Vzz_1e21_V_per_m2": 19.4, "asymmetry": 0.0, "Vzz_axis": "along c", "isotope": "197Au", "quadrupole_coupling_size_MHz": 256, "highest_NQR_line_MHz": 128}, "Au2": {"Vzz_1e21_V_per_m2": 17.6, "asymmetry": 0.0, "Vzz_axis": "along c", "isotope": "197Au", "quadrupole_coupling_size_MHz": 233, "highest_NQR_line_MHz": 117}, "Au3": {"Vzz_1e21_V_per_m2": 9.48, "asymmetry": 0.46, "Vzz_axis": "at right angles to c", "isotope": "197Au", "quadrupole_coupling_size_MHz": 125, "highest_NQR_line_MHz": 64.9}, "Zn1": {"Vzz_1e21_V_per_m2": 1.08, "asymmetry": 0.0, "isotope": "67Zn", "quadrupole_coupling_size_MHz": 3.17, "highest_NQR_line_MHz": 0.952}, "Zn2": {"Vzz_1e21_V_per_m2": -2.63, "asymmetry": 0.07, "isotope": "67Zn", "quadrupole_coupling_size_MHz": 7.74, "highest_NQR_line_MHz": 2.32}, "In": {"Vzz_1e21_V_per_m2": -3.58, "asymmetry": 0.0, "isotope": "115In", "quadrupole_coupling_size_MHz": 66.8, "highest_NQR_line_MHz": 11.1}}}, "ground_state": {"method": "r²SCAN", "program": "dft", "energy_above_hull_meV_per_atom": 12, "magnetic_order": "none"}, "notes_on_the_results": {"notes": ["By Löwdin's projections in the DFT code, Au1's d orbitals hold 9.77 electrons, and dxy + dx²−y² − (dxz + dyz)/2 − dz² is 0.00, with z along the axis of Vzz; Au2's d orbitals hold 9.77 electrons, and dxy + dx²−y² − (dxz + dyz)/2 − dz² is 0.00, with z along the axis of Vzz; Au3's d orbitals hold 9.70 electrons, and dxy + dx²−y² − (dxz + dyz)/2 − dz² is −0.02, with z along the axis of Vzz. These counts move charge from anions to cations, so they compare only between sites with like neighbours, and to about 0.03 electron. A positive imbalance makes Vzz more positive, but uneven p orbitals, which aren't counted, often outweigh it.", "The gradient at Au1, Au2 and Au3 is less sure than the known error says. Those of linear gold(I) were 11 to 38% too small, and those of square-planar gold(III) up to 1.9 mm/s off, most of all where the measured one is near zero.", "At Sr, Zn1, Zn2 and In, a coarser mesh of k-points may change the gradient by up to a quarter, or by 0.04 × 10²¹ V/m² where it is small."]}, "run_times": {"this_property": ["r²SCAN single point with electric field gradients (10 atoms, 1,800 k-points): 2.9 min on 4 vCPUs (Intel Xeon).", "r²SCAN single point with electric field gradients on a coarser k-mesh as a check (10 atoms, 800 k-points): 2.2 min on 4 vCPUs (Intel Xeon).", "r²SCAN single point (10 atoms, 384 k-points): 41 s on 4 vCPUs (AMD EPYC).", "Together these used 23 vCPU-minutes."]}}